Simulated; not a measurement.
{"formula": "LiGaW2O8", "space_group": "P2/c", "property": "point defect", "of": {"defect": "Tb on Li's site"}, "method": {"name": "DD-RSH-CAM supercell at one k-point, with the atoms held where r²SCAN left them after a search in PBEsol, and corrected for its size, with the 4f electrons of Tb held in the core, as many as Tb³⁺ has", "program": "VASP 6.6.1, with our DFT code for the band gap and the permittivities, and pydefect 0.10.1 for the correction", "known_error": "This sort of defect wasn't checked systematically, but donors' levels deeper than 0.1 eV were 0.4 eV from measured ones on average, and anion vacancies' 0.2 eV; any level at which the 4f shell of Tb gains or loses an electron is missing, and so is any charge that needs one."}, "notes": ["Charges from +2 to −4 were calculated, in a supercell of 96 atoms whose images lie 10.9 Å apart. There, at one mean-value k-point, away from Γ, VASP relaxed 29 defect structures with PBEsol, and then, with r²SCAN, the best at each charge that the defect held. A relaxation stops, often at its first step in the second functional, once it is predicted to gain under 4 meV more in the first or 8 meV in the second, and that gain is counted. One that runs out of steps may have up to 50 meV left. The size correction (after Kumagai and Oba) uses a static permittivity of 13 to 21 by axis.", "The 4f electrons of Tb are held in the core, so any band edge, level or trapping that they would bring is left out.", "Each charge's spin was chosen at a k-point that splits degenerate levels, and in PBEsol unless another came close there, so a higher one may be the true one. Only the nearest neighbours are listed, so longer bonds may be left out.", "The remaining notes are on the crystal's structure and ground state.", "A real form can lie above another if it is made at high pressure or temperature. DFT can also misrank two forms, as r²SCAN puts rutile above anatase, and hcp Co above bcc.", "In a wide-gap oxide of Ti, V, Nb, Ta, Mo or W, the gap in r²SCAN is typically 0 to 15% below the measured edge of absorption, by our tests."], "caution": "Some of these results are doubtful; see the notes after them.", "values": {"host_band_gap_eV": 5.9, "stable_charges": [2, 1, 0], "transition_levels": [{"charges": "+2/+1", "above_valence_band_eV": 4.32, "below_conduction_band_eV": 1.58}, {"charges": "+1/0", "above_valence_band_eV": 4.89, "below_conduction_band_eV": 1.01}]}, "structure": {"cell": {"a": 9.3, "b": 5.665, "c": 4.884, "beta": 90.41}, "sites": [["Li", "2e", 0, 0.16, 0.25], ["Ga", "2f", 0.5, 0.1681, 0.25], ["W", "4g", 0.2498, 0.316, 0.7429], ["O", "4g", 0.1278, 0.1203, 0.6007], ["O", "4g", 0.1524, 0.4005, 0.0589], ["O", "4g", 0.3698, 0.3799, 0.426], ["O", "4g", 0.3861, 0.1186, 0.9105]], "relaxed_in": "r²SCAN", "starting_structure": "a calculated one from the Materials Project"}, "ground_state": {"method": "r²SCAN", "program": "our DFT code", "energy_above_hull_meV_per_atom": 7, "magnetic_order": "none"}, "notes_on_the_results": {"notes": ["VASP then ran DD-RSH-CAM on four of the defect's structures and on the perfect cell, with the atoms held. Those are the states that were stable in r²SCAN or might become so, and the hybrid hasn't tested any other charge. The valence-band top is the perfect cell's highest level, moved by r²SCAN's step from its k-point to the true top, and the gap of 5.9 eV is DD-RSH-CAM's by our DFT code. These values leave out spin–orbit coupling, which narrows the ground state's gap by 0.02 eV. DD-RSH-CAM's share of exact exchange falls from 100% at short range to 23% at long range, which is the inverse of the crystal's electronic permittivity, and is half way between at 0.3 Å. Where a band edge is made of d levels whose shell isn't full, DD-RSH-CAM's gap can be far too wide: by 1 to 3 eV in the monoxides from MnO to NiO (Liu et al., 2020, J. Phys.: Condens. Matter 32, 015502). In our tests it is 0.7 eV too wide in TiO₂, whose shell is empty, and in LiCoO₂, whose cobalt has no moment, it is 6.5 eV where HSE06 gives 4.2.", "As the Fermi level rises through the gap, the defect's charge goes from +2 to +1, then 0. (+2/+1) lies 4.32 eV above the valence-band top and 1.58 eV below the conduction-band bottom. (+1/0) lies 4.89 eV above the valence-band top and 1.01 eV below the conduction-band bottom. No negative state was found to be stable in the gap.", "Counting from the valence-band top, the study from r²SCAN's energies, in HSE06's gap of 4.7 eV, has (+2/+1) at 3.59 eV; (+1/0) unsettled at 4.24 eV. That puts (+2/+1) 1.09 eV below HSE06's conduction-band bottom. That study's energy at a charge of +1 isn't plain r²SCAN's, whose self-interaction tends to spread a carrier. The trapped electron's energy is taken from its orbital, as calculated in the same structure without that carrier.", "At a charge of +2, it has 6 O at 2.17 to 2.30 Å, where Li had 6 O at 2.09 to 2.18 Å. At a charge of +1, with one unpaired electron and 80% of the atoms' spin on one W, it has 6 O at 2.12 to 2.32 Å, where Li had 6 O at 2.09 to 2.18 Å. At a charge of 0, with two unpaired electrons and 69% of the atoms' spin on three W, it has 6 O at 2.17 to 2.31 Å, where Li had 6 O at 2.09 to 2.18 Å.", "At a charge of 0, DD-RSH-CAM leaves a force of 1.2 eV/Å, net of any in the perfect cell, on an atom, so that state might gain up to some tenths of an eV by relaxing. With self-interaction taken out, the study in r²SCAN traps an electron 1.09 eV from the conduction-band bottom, at a charge of +1. Methods can differ by half an eV or more on such a carrier, even on one structure.", "The remaining notes are on the crystal's structure and ground state.", "The crystal lies 7 meV per atom above another structure of this formula, one built by analogy with a form of LiInW₂O₈, in space group C2/c."]}, "run_times": {"this_property": ["Our DFT code, r²SCAN DFPT permittivity and Born charges with their ground state (24 atoms, 36 k-points, further k-points of its own for the field's response): 14 s on 16 vCPUs (AMD EPYC).", "Our DFT code, RPA@r²SCAN dielectric matrix at one q-point with its ground state (24 atoms, 4 k-points, 1,073 empty bands, 150 eV screening cutoff): 53 s on 16 vCPUs (Intel Xeon).", "Our DFT code, DD-RSH-CAM single point (24 atoms, 24 k-points): 1.7 min on 16 vCPUs (Intel Xeon).", "Our DFT code, DD-RSH-CAM's screened stand-in single point with band energies (24 atoms, 24 k-points, bands at 5 k-points): 2.5 min on 16 vCPUs (Intel Xeon).", "Our DFT code, r²SCAN single point (24 atoms, 36 k-points): 10 s on 4 vCPUs (AMD EPYC).", "Our DFT code, HSE06 single point with band energies (24 atoms, 24 k-points, bands at 5 k-points): 92 s on 16 vCPUs (AMD EPYC).", "Our DFT code, r²SCAN single point with band energies (24 atoms, 72 k-points, bands at 4 k-points): 18 s on 4 vCPUs (AMD EPYC).", "Our DFT code, r²SCAN DFPT Γ-point phonons, permittivity and Born charges with their ground state (24 atoms, 36 k-points, further k-points of its own for the field's response): 53 s on 16 vCPUs (AMD EPYC).", "pydefect, finite-size charge corrections, 38 runs: 2 to 4 s each on 4 vCPUs, summing to 86 s.", "Its runs, timed or not, include those on the perfect crystal, and the semilocal search for the defect's structures."]}}